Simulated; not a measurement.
{"material": "WRh3", "structure_type": "space group P6_3/mmc", "space_group": "P6_3/mmc (194)", "method": "Plane-wave PAW DFT, on a perfect, fully ordered crystal. r²SCAN, PBEsol and RPBE each relaxed it at 0 K within its space group, and searched its primitive cell for a lower electronic or magnetic state. Each keeps its own lattice. The main method is r²SCAN, whose lattice and moments any further method takes, with no such search. Spin–orbit coupling is left out unless it's named. Each film or square line is a flawless single crystal at 295 K, with the bulk's bands, and with walls that are assumed to scatter every electron diffusely. Grain boundaries, liners, surface states and confinement are left out, so the narrowest widths only show that model's limit. It's solved in the relaxation-time approximation, in which each state takes the transport time of the nearest patch of the Fermi surface in the bulk's full Boltzmann solution for scattering by phonons. A mean is over 192 evenly spread orientations, as for long grains in series.", "lab_check": "This model passed its lab check on elemental metals' films. With diffuse faces the main method differed from 16 measured rises in resistivity of thin single-crystal films, of 6 elemental metals and nearly all from one laboratory, by 39% on average (12 too low), where our limit for passing is 50%, and gave about half of the one magnet's. It differed from 12 less certain values by a factor of 1.5 on average. An earlier study of this model missed a stricter limit on more films. Lines are unchecked. No compound has a firm check.", "conventional_cell_by_method": {"r²SCAN": {"a_A": 5.4669, "c_A": 4.3412}, "PBEsol": {"a_A": 5.4398, "c_A": 4.3276}, "RPBE": {"a_A": 5.5346, "c_A": 4.3942}}, "primitive_cell_in_r²SCAN": {"vectors_A": [[5.4669, 0.0, 0.0], [-2.7334, 4.7345, 0.0], [0.0, 0.0, 4.3412]], "fractional_sites": [["W", 0.3333, 0.6667, 0.25], ["W", 0.6667, 0.3333, 0.75], ["Rh", 0.8331, 0.6662, 0.25], ["Rh", 0.3338, 0.1669, 0.25], ["Rh", 0.8331, 0.1669, 0.25], ["Rh", 0.1669, 0.3338, 0.75], ["Rh", 0.6662, 0.8331, 0.75], ["Rh", 0.1669, 0.8331, 0.75]]}, "largest_difference_from_a_fuller_solution_on_the_Cartesian_axes_at_5_to_20_nm_percent": {"r²SCAN": 0.9, "PBEsol": 0.8, "RPBE": 0.9, "r²SCAN with spin–orbit coupling": 0.4}, "widths_nm": [2, 3, 4, 5, 7, 10, 15, 20, 30, 50], "mean_resistivity_uohm_cm": {"r²SCAN": {"bulk": 21.4, "film": [49.4, 40.9, 36.4, 33.6, 30.2, 27.6, 25.5, 24.5, 23.4, 22.6], "line": [78.1, 59.9, 50.6, 44.9, 38.3, 33.3, 29.3, 27.3, 25.3, 23.7]}, "PBEsol": {"bulk": 19.0, "film": [45.7, 37.6, 33.3, 30.6, 27.4, 24.9, 22.9, 21.9, 20.9, 20.1], "line": [73.5, 55.9, 46.9, 41.5, 35.1, 30.3, 26.5, 24.6, 22.7, 21.2]}, "RPBE": {"bulk": 22.9, "film": [51.5, 42.8, 38.2, 35.3, 31.8, 29.2, 27.0, 26.0, 24.9, 24.1], "line": [80.7, 62.1, 52.6, 46.8, 40.1, 34.9, 30.9, 28.8, 26.8, 25.2]}, "r²SCAN with spin–orbit coupling": {"bulk": 22.8, "film": [51.2, 42.5, 37.9, 35.0, 31.6, 29.0, 26.9, 25.8, 24.7, 23.9], "line": [80.3, 61.7, 52.2, 46.4, 39.8, 34.7, 30.6, 28.6, 26.6, 25.0]}}, "least_and_most_of_the_orientations_tried_in_r²SCAN_uohm_cm": {"film": {"5 nm": [23.6, 37.4], "10 nm": [21.4, 30.3], "20 nm": [20.1, 26.5]}, "line": {"5 nm": [27.3, 48.1], "10 nm": [23.6, 35.1], "20 nm": [21.4, 28.9]}}, "by_top_face_in_r²SCAN_uohm_cm": {"(0001), with the current along [11-20]": {"film": {"5 nm": 32.1, "10 nm": 27.7, "20 nm": 25.3}, "line": {"5 nm": 46.4, "10 nm": 34.8, "20 nm": 28.8}}, "(0001), with the current at right angles to [11-20]": {"film": {"5 nm": 32.1, "10 nm": 27.7, "20 nm": 25.3}, "line": {"5 nm": 44.1, "10 nm": 34.0, "20 nm": 28.5}}, "(10-10), with the current along [0001]": {"film": {"5 nm": 23.6, "10 nm": 21.4, "20 nm": 20.1}, "line": {"5 nm": 27.3, "10 nm": 23.6, "20 nm": 21.4}}, "(10-10), with the current at right angles to [0001]": {"film": {"5 nm": 37.3, "10 nm": 30.3, "20 nm": 26.5}, "line": {"5 nm": 46.4, "10 nm": 34.8, "20 nm": 28.8}}, "(11-20), with the current along [0001]": {"film": {"5 nm": 23.7, "10 nm": 21.5, "20 nm": 20.1}, "line": {"5 nm": 27.3, "10 nm": 23.6, "20 nm": 21.4}}, "(11-20), with the current at right angles to [0001]": {"film": {"5 nm": 35.6, "10 nm": 29.6, "20 nm": 26.2}, "line": {"5 nm": 44.1, "10 nm": 34.0, "20 nm": 28.5}}, "(10-11), with the current along [-12-10]": {"film": {"5 nm": 35.4, "10 nm": 29.2, "20 nm": 26.0}, "line": {"5 nm": 46.8, "10 nm": 35.0, "20 nm": 28.9}}, "(10-11), with the current at right angles to [-12-10]": {"film": {"5 nm": 36.5, "10 nm": 28.6, "20 nm": 24.6}, "line": {"5 nm": 46.1, "10 nm": 33.4, "20 nm": 27.0}}}, "mean_resistivity_of_a_10_nm_line": {"range_across_methods_as_percent_of_their_mean": 14.0, "over_copper's_in_the_same_functional": {"r²SCAN": 4.1, "PBEsol": 3.78, "RPBE": 4.02, "r²SCAN with spin–orbit coupling": 4.27}}, "mean_resistivity_of_a_5_nm_line": {"range_across_methods_as_percent_of_their_mean": 12.0, "over_copper's_in_the_same_functional": {"r²SCAN": 3.09, "PBEsol": 2.89, "RPBE": 3.03, "r²SCAN with spin–orbit coupling": 3.2}}, "run_times": ["r²SCAN relaxation of the crystal, with a search for lower electronic states, in the DFT code (8 atoms): 128 s on 32 vCPUs (Intel Xeon).", "PBEsol relaxation of the crystal, with a search for lower electronic states, in the DFT code (8 atoms): 79 s on 32 vCPUs (AMD EPYC 9755).", "RPBE relaxation of the crystal, with a search for lower electronic states, in the DFT code (8 atoms): 107 s on 32 vCPUs (AMD EPYC).", "r²SCAN phonons and phonon-limited resistivity, in the DFT code (8 atoms): 196 s on one H100.", "PBEsol phonons and phonon-limited resistivity, in the DFT code (8 atoms): 119 s on one H100.", "RPBE phonons and phonon-limited resistivity, in the DFT code (8 atoms): 153 s on one H100.", "r²SCAN with spin–orbit coupling phonons and phonon-limited resistivity, in the DFT code (8 atoms): 481 s on one H100."]}